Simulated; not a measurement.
{"formula": "Sr2Ni3PdSn4", "space_group": "P-4m2", "property": "relaxed structure and formation energy", "method": {"name": "r²SCAN", "program": "dft", "known_error": "On alloys and other crystals with few anions or none in our tests, it missed measured formation enthalpies by 0.05 eV per atom and volumes by 1.5% on average. Its competing phases and elements may have used any of our builds. Put on one zero, their energies agreed within 0.13 meV per atom in nine of ten, but about one magnetic run in fifty ended in another state."}, "notes": ["A learned potential took the relaxation's first steps, and DFT finished it. No distortion of lower symmetry was looked for, except any that an order of spins or orbitals brings, so the crystal may be unstable against one.", "The values with spin–orbit coupling rest on a further run, with no atom moved. All the others leave it out.", "The hull is built from a list of measured and predicted phases of these elements, in the same method. Most of those were relaxed by a learned potential and then loosely by DFT, which in a few left the potential's cell as it was.", "In our tests the cohesive energies of 22 transition metals missed by 0.4 eV per atom on average, and a compound carries its elements' errors in proportion.", "The states at the Fermi level are averaged over about 0.1 eV.", "A label such as Ni1 counts that element's sites, in the structure's order.", "Our list of phases has no other structure of this formula, so none was compared.", "r²SCAN puts grey tin, the reference for Sn, about 0.1 eV per atom too far below white tin, the metal (against the real difference in Mehl et al., arXiv:2010.07168). So a metal's formation energy can be about 0.1 eV too high for each Sn atom, as our fit to measured intermetallics also finds, with a wide scatter. That changes its energy above the hull only where elemental Sn is a competing phase."], "structure": {"cell": {"a": 4.537, "c": 10.355}, "sites": [["Sr", "2g", 0, 0.5, 0.2453], ["Ni", "1a", 0, 0, 0], ["Ni", "2g", 0, 0.5, 0.6234], ["Pd", "1b", 0.5, 0.5, 0], ["Sn", "1c", 0.5, 0.5, 0.5], ["Sn", "1d", 0, 0, 0.5], ["Sn", "2g", 0, 0.5, 0.8724]], "relaxed_in": "r²SCAN", "before_relaxation": {"source": "a calculated one from the Alexandria database", "space_group": "P-4m2", "cell": {"a": 4.561, "c": 10.54}, "sites": [["Sr", "2g", 0, 0.5, 0.2458], ["Ni", "1a", 0, 0, 0], ["Ni", "2g", 0, 0.5, 0.6262], ["Pd", "1b", 0.5, 0.5, 0], ["Sn", "1c", 0.5, 0.5, 0.5], ["Sn", "1d", 0, 0, 0.5], ["Sn", "2g", 0, 0.5, 0.8725]]}}, "values": {"formation_energy_eV_per_atom": -0.483, "energy_above_hull_meV_per_atom": 26, "cohesive_energy_eV_per_atom": 3.95, "band_gap_eV": 0.0, "states_at_fermi_level_per_eV_per_atom": 0.55, "unenhanced_sommerfeld_coefficient_mJ_per_K2_per_mol_of_atoms": 1.29, "density_g_per_cm3": 7.26, "volume_Å3_per_atom": 21.32, "magnetic_order": "none", "formation_energy_with_spin_orbit_eV_per_atom": -0.482, "band_gap_with_spin_orbit_eV": 0.0, "states_at_fermi_level_with_spin_orbit_per_eV_per_atom": 0.55, "dimensions_of_bonding": 3, "is_polar": false, "nearest_neighbours_Å": {"Ni–Sn": 2.58, "Pd–Sn": 2.63, "Sr–Ni": 3.41}, "neighbours": {"Sr": "6 Ni (2 at 3.41 and 4 at 3.48 Å), 2 Pd at 3.41 Å and 8 Sn (4 at 3.43 and 4 at 3.48 Å) [1 more Sn at 3.86 Å]", "Ni1": "4 Sn at 2.63 Å, 4 Pd at 3.21 Å and 4 Sr at 3.41 Å", "Ni2": "5 Sn (1 at 2.58 and 4 at 2.60 Å) and 4 Sr at 3.48 Å", "Pd": "4 Sn at 2.63 Å, 4 Ni at 3.21 Å and 4 Sr at 3.41 Å", "Sn1 and Sn2": "4 Ni at 2.60 Å, 4 Sn at 3.21 Å and 4 Sr at 3.48 Å [distorted cuboctahedron]", "Sn3": "3 Ni (1 at 2.58 and 2 at 2.63 Å), 2 Pd at 2.63 Å and 4 Sr at 3.43 Å [1 more Sr at 3.86 Å]"}, "lowest_mixture_of_other_formulas": [{"formula": "Ni3Sn2", "space_group": "Pnma", "share_of_atoms": 0.5, "formation_energy_eV_per_atom": -0.215, "structure_is_from": "the Materials Project"}, {"formula": "SrPdSn", "space_group": "P2_1/c", "share_of_atoms": 0.3, "formation_energy_eV_per_atom": -0.808, "structure_is_from": "Alexandria"}, {"formula": "SrSn", "space_group": "Cmcm", "share_of_atoms": 0.2, "formation_energy_eV_per_atom": -0.795, "structure_is_from": "the Materials Project"}], "energy_above_that_mixture_meV_per_atom": 26}, "notes_on_the_results": {"notes": ["The formation energy is relative to fcc Sr (ferromagnetic in r²SCAN, unlike the real metal; the moments lower that metal by about 8 meV per Sr atom), ferromagnetic fcc Ni, fcc Pd (ferromagnetic in r²SCAN, unlike the real metal; the moments lower that metal by about 10 meV per Pd atom) and grey Sn.", "No lower state came from starting with parallel or opposed spins."]}, "run_times": {"relaxation_and_ground_state": ["The learned potential PET-OMat, first guess at the structure, which DFT may not use (10 atoms): 7 s on 4 vCPUs (AMD EPYC).", "r²SCAN single point, 8 runs: from 14 s (10 atoms, 144 k-points, light settings) to 78 s (20 atoms, 72 k-points, spin-polarised, light settings) on 4 vCPUs (AMD EPYC), summing to 4.6 min.", "r²SCAN single point (20 atoms, 72 k-points, spin-polarised, light settings): 22 s on 16 vCPUs (AMD EPYC).", "r²SCAN relaxation (10 atoms, 192 k-points, 5 steps): 14 s on 16 vCPUs (AMD EPYC).", "r²SCAN single point with band energies (10 atoms, 216 k-points, bands at 121 k-points): 18 s on 16 vCPUs (AMD EPYC).", "r²SCAN single point with density of states (10 atoms, 147 k-points, 1,176-point k-mesh for the density of states): 16 s on 16 vCPUs (AMD EPYC).", "r²SCAN+SOC single point with density of states (10 atoms, 147 k-points, 1,176-point k-mesh for the density of states): 50 s on 16 vCPUs (AMD EPYC).", "Together these used 51 vCPU-minutes."]}}